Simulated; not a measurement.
{"formula": "BaCu2Zn9", "space_group": "I4_1/amd", "property": "plasma frequency and Fermi velocity", "method": {"name": "r²SCAN", "program": "The DFT code and BoltzTraP2 26.3.1", "known_error": "In our tests on 28 metals, its plasma frequencies missed the measured ones by 13% in the median and were mostly too high, most of all in the magnets Fe and FeSn, at 1.7 and 2.6 times the measured."}, "notes": ["BoltzTraP2 interpolated the bands from 943 irreducible k-points. The sums over the Fermi surface are at 300 K, without spin–orbit coupling. The plasma frequency is Drude's, unscreened. All electrons are taken to have one mean free path λ, which isn't calculated. Correlations that make electrons heavier are left out."], "structure": {"origin_choice": 2, "cell": {"a": 10.604, "c": 6.854}, "sites": [["Ba", "4a", 0, 0.75, 0.125], ["Cu", "8d", 0, 0, 0.5], ["Zn", "4b", 0, 0.25, 0.375], ["Zn", "32i", 0.1244, 0.0441, 0.1949]], "relaxed_in": "r²SCAN", "starting_structure": "a calculated one from the Alexandria database"}, "values": {"plasma_frequency_eV": 3.77, "rms_fermi_velocity_1e5_m_per_s": 5.55, "resistivity_times_mean_free_path_1e-16_ohm_m2": 21.5, "lowest_plasma_frequency_eV": 2.98, "highest_plasma_frequency_eV": 4.1, "resistivity_times_mean_free_path_along_best_axis_1e-16_ohm_m2": 18.7, "resistivity_times_mean_free_path_along_worst_axis_1e-16_ohm_m2": 30.3}, "ground_state": {"method": "r²SCAN", "program": "dft", "energy_above_hull_meV_per_atom": 10, "magnetic_order": "none"}, "notes_on_the_results": {"notes": ["The plasma frequency is 4.10 eV in the ab plane and 2.98 along c, with a root mean square of 3.77. On their own k-mesh, these sums have 0.28 states per eV and atom at the Fermi level.", "The resistivity times λ is 18.7 × 10⁻¹⁶ Ω m² in the ab plane and 30.3 along c, with a harmonic mean of 21.5."]}, "run_times": {"this_property": ["r²SCAN single point with band energies, 9 runs (24 atoms, 160 k-points): from 24 s (bands at 36 k-points) to 3.8 min (bands at 943 k-points) on 16 vCPUs, summing to 17 min.", "BoltzTraP2, band interpolation and Boltzmann transport, 5 runs (24 atoms, 9 bands): from 4 s (36 irreducible k-points) to 9 s (943 irreducible k-points) on 4 vCPUs (AMD EPYC), summing to 30 s.", "Together these used 4.5 vCPU-hours."]}}